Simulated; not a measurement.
{"formula": "SrCa3Se4", "space_group": "Cmmm", "property": "electric field gradients and quadrupole couplings", "method": {"name": "r²SCAN+rVV10", "program": "dft", "known_error": "In our tests on 74 crystals, 83 quadrupole couplings of various elements lay typically 10% from the measured ones, and within 25% four times in five, though small ones can be far off."}, "notes": ["The gradients are for atoms at rest. Vzz is the tensor's principal value of largest size. A coupling is the size of eQVzz/h, for the isotope's tabulated quadrupole moment Q (Stone, IAEA, INDC(NDS)-0833, 2021). A site's number counts its element's sites in the structure's order.", "The remaining notes are on the crystal's structure and ground state.", "The gap in r²SCAN+rVV10 is typically 20 to 30% too narrow, by our tests."], "caution": "Some of these results are doubtful; see the notes after them.", "values": {"sites": {"Sr": {"Vzz_1e21_V_per_m2": -0.38, "asymmetry": 0.97, "isotope": "87Sr", "quadrupole_coupling_size_MHz": 2.81, "highest_NQR_line_MHz": 0.43}, "Ca1": {"Vzz_1e21_V_per_m2": -0.152, "asymmetry": 0.71, "Vzz_axis": "along c", "isotope": "43Ca", "quadrupole_coupling_size_MHz": 0.15, "highest_NQR_line_MHz": 0.03}, "Ca2": {"Vzz_1e21_V_per_m2": -0.184, "asymmetry": 0.83, "Vzz_axis": "at 41° to its shortest bond (to Se)", "isotope": "43Ca", "quadrupole_coupling_size_MHz": 0.182, "highest_NQR_line_MHz": 0.036}, "Se1": {"Vzz_1e21_V_per_m2": 2.77, "asymmetry": 0.05}, "Se2": {"Vzz_1e21_V_per_m2": -2.78, "asymmetry": 0.01}}}, "structure": {"cell": {"a": 8.481, "b": 11.99, "c": 4.239}, "sites": [["Sr", "2a", 0, 0, 0], ["Ca", "2b", 0.5, 0, 0], ["Ca", "4f", 0.25, 0.25, 0.5], ["Se", "4h", 0.2589, 0, 0.5], ["Se", "4i", 0, 0.2544, 0]], "relaxed_in": "r²SCAN+rVV10", "starting_structure": "a calculated one from the Alexandria database"}, "ground_state": {"method": "r²SCAN+rVV10", "program": "dft", "energy_above_hull_meV_per_atom": 12, "magnetic_order": "none"}, "notes_on_the_results": {"notes": ["Where the asymmetry is near 1, Vzz's sign and axis say little."]}, "run_times": {"this_property": ["r²SCAN+rVV10 single point with electric field gradients (8 atoms, 225 k-points): 16 s on 4 vCPUs (AMD EPYC)."]}}